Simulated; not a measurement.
{"property": "hyperfine couplings of a paramagnetic defect, as ESR and ENDOR would see them", "host": "4H-SiC", "formula": "SiC", "defect": "S on a site of Si", "symbol": "S_Si", "charge": -1, "spin_S": "1/2", "lies_on": "the quasi-cubic site of Si", "method": "Every coupling is calculated by DFT, and not measured, in the plane-wave PAW program VASP 6.6.1 (a patched build), with the tensors as in Szász, Hornos, Marsman and Gali (Phys. Rev. B 88, 075202). Each is under its method's name: the screened hybrid HSE06; DD-PBE0, an unscreened hybrid with a share of 1/ε∞ = 0.151 of exact exchange (with ε∞ from r²SCAN in our DFT code); the meta-GGA r²SCAN; or the GGA PBEsol. With less exact exchange a trapped carrier tends to spread further. The cell has 160 sites, on r²SCAN's lattice from our DFT code, with the Γ point alone, a cutoff of 400 eV and the PAW files C, S_GW and Si_GW. The starting structure and the spin came from an earlier search over sites, shapes and spins, in r²SCAN and HSE06 in our DFT code. HSE06 relaxed it at that spin, aiming at forces under 0.05 eV/Å. Each method was then made self-consistent at that one structure and spin, from HSE06's orbitals. To show the one k-point's error, which is probably smaller in the hybrids, PBEsol was also run on a 2×2×2 Monkhorst–Pack mesh. The contact term includes VASP's perturbative term for the core's polarisation at C, which VASP finds with a GGA's potential in every method. It leaves out the frozen core's polarisation at S and Si. The calculation is scalar-relativistic, with no spin–orbit coupling, and so has no g shift and no orbital term. It has no vibrations either. Nuclear spins, moments and abundances are from EasySpin's table, after Stone (IAEA INDC(NDS)-0658 and 0650).", "lab_check": "For nuclei other than transition-metal guests' own, the method passed its check against 73 measured couplings of 45 centres: HSE06's median error in a coupling's size was 7%, with 65 within 30%. DD-PBE0's was 7%, r²SCAN's 10% and PBEsol's 19%. HSE06's median error in 16 measured quadrupole couplings' sizes was 8%, and 58 of 71 centres had the point group of their source's model. Signs weren't checked, and many of the measured values were read from abstracts or from others' tables. Another 8 measured centres have no finished calculation.", "known_error": "In tests in HSE06 on a few centres, the largest coupling of the atom with the most spin changed by up to 7% in a cell twice as large (5 centres, in SiC, AlN, Si₃N₄ and HfO₂), by up to 3% with a higher cutoff and finer grids (9 centres), and by under 1% when relaxed further (10). In the first two of those tests, weaker couplings changed by up to 11% and 6%. All of those were at the Γ point. For five more centres in smaller cells of InGaZnO₄, In₂O₃ and ZnO, three of them at a mean-value point, the higher cutoff and finer grids changed none by over 4%. In narrower gaps the spin reaches further, and the errors are larger: for Se⁺ in Si, in PBEsol, 512 sites on a mesh changed the nearest Si's coupling by about 20%, and a weaker one by over a factor of two. Each PAW file was tested on a few small radicals or free ions, against all-electron X2C in PySCF in the same functional, with the coupling's operator by our own code. Each isotope below has VASP's error in a for the worst test with s-like spin, and for the worst with pure p or d spin, whose a comes from polarisation alone, where there was such a test. Those errors are percentages of the all-electron HSE06 value, and a positive one lies on the side away from zero. With p or d spin, much of r²SCAN's and PBEsol's difference from HSE06 in a is this error in the core's treatment, so b and the atoms' spins compare the functionals more fairly. The field gradients weren't tested in that way. Quadrupole couplings of B, Zn, Ga, Ge and In may be somewhat off. Searching 47 defects again, with three times the random moves, found a state that was over 0.1 eV lower at 5 of their 154 stable charges (3%), all in oxides.", "definitions": "Couplings are for H = S·A·I, with the state's whole spin S, and include the sign of the isotope's magnetic moment. The isotropic part a is the contact term. The axial part b is half of the dipolar principal value of largest size, so an axial tensor has a + 2b along its axis and a − b across it. At g = 2, 28.0 MHz splits a line by 1 mT. Vzz is the electric field gradient's principal value of largest size, and η is |Vxx − Vyy|/|Vzz|. In the methods other than HSE06, b and Vzz are from the principal values whose axes lie nearest to HSE06's. An atom's spin is the net spin, in electrons, of all the space that is nearer to it than to any other atom, so a vacancy's is shared among its neighbours. The parts by angular momentum are those within its PAW sphere, which misses much of a diffuse orbital and can take in some of a neighbour's. Places are in Å from the defect's middle. They and the axes are in the Cartesian frame of the primitive cell below. A small v is a vacancy.", "structure_in_HSE06": {"in_words": "One S lies 0.58 Å from a 4-fold site of Si, with 3 C at 1.87 to 1.92 Å.", "atoms_as_element_x_y_z_spin": ["S 0.00 0.00 0.00 0.14", "C 0.46 0.26 1.79 0.13", "C -1.19 1.22 -0.86 0.20", "C 0.47 -1.65 -0.86 0.20"]}, "spin_on_all_atoms_by_element": {"HSE06": {"C": 0.66, "S": 0.14, "Si": 0.2}, "DD-PBE0": {"C": 0.65, "S": 0.14, "Si": 0.21}, "r²SCAN": {"C": 0.66, "S": 0.14, "Si": 0.2}, "PBEsol": {"C": 0.6, "S": 0.15, "Si": 0.25}, "PBEsol on the mesh": {"C": 0.62, "S": 0.14, "Si": 0.24}}, "isotopes": {"³³S": {"I": "3/2", "γ/2π_MHz/T": 3.272, "Q_barn": -0.0678, "natural_abundance_percent": 0.76, "tests_on_radicals": {"with s-like spin": {"all_electron_a_in_HSE06_MHz": 230, "VASP's_error_percent": {"HSE06": 1, "r²SCAN": -3, "PBEsol": 3}}, "with pure p spin": {"all_electron_a_in_HSE06_MHz": 34.3, "VASP's_error_percent": {"HSE06": -1, "r²SCAN": -18, "PBEsol": 18}}, "VASP's_error_in_b_in_HSE06_percent": 0}}, "¹³C": {"I": "1/2", "γ/2π_MHz/T": 10.708, "natural_abundance_percent": 1.07, "tests_on_radicals": {"with s-like spin": {"all_electron_a_in_HSE06_MHz": 288, "VASP's_error_percent": {"HSE06": 1, "r²SCAN": 9, "PBEsol": 5}}, "with pure p spin": {"all_electron_a_in_HSE06_MHz": 83.2, "VASP's_error_percent": {"HSE06": 5, "r²SCAN": 40, "PBEsol": 19}}, "VASP's_error_in_b_in_HSE06_percent": 3}}, "²⁹Si": {"I": "1/2", "γ/2π_MHz/T": -8.465, "natural_abundance_percent": 4.6832, "tests_on_radicals": {"with s-like spin": {"all_electron_a_in_HSE06_MHz": -416, "VASP's_error_percent": {"HSE06": 1, "r²SCAN": -5, "PBEsol": 2}}, "with pure p spin": {"all_electron_a_in_HSE06_MHz": -145, "VASP's_error_percent": {"HSE06": 3, "r²SCAN": -15, "PBEsol": 8}}, "VASP's_error_in_b_in_HSE06_percent": -1}}}, "about_the_shells": "No symmetry was imposed on the runs. The approximate point group has those of the crystal's operations that keep the nearby atoms within 0.07 Å (0.2 Å in a flexible network, if its bonds match), and the main spins and their couplings within 15%, in HSE06 or on a mesh if one was run. Spins and tensors are averaged over it, since the supercell and its k-point often have less symmetry than the defect. Where they split like nuclei by more than that, the group found is too low. A shell is the nuclei of one element that lie about as far from the defect's middle and whose principal values match within about 5% of the largest, by symmetry or by chance. Its values are their mean, and its place, neighbours and axis are those of one of them. Only the defect's own atoms, those with the most spin and the most strongly coupled are given, and none that lies nearly as close to the defect's image in the next cell. The values are for one frozen structure, whose spin can be gathered on fewer atoms than ESR finds. A real centre that hops or tunnels between like distortions shows their average, and one on another of the host's sites may differ.", "approximate_point_group": "Cs", "shells": [{"nucleus": "³³S", "count": 1, "role": "the defect's own", "place_Å": "0.00 0.00 0.00", "from_the_nearest_atom_with_the_most_spin_Å": 1.91, "neighbours": "3 C at 1.87 to 1.92 Å", "spin_on_each_atom": {"HSE06": 0.139, "DD-PBE0": 0.142, "r²SCAN": 0.142, "PBEsol": 0.148, "PBEsol on the mesh": 0.142}, "spin_in_its_sphere_in_HSE06": {"s": 0.123, "p": -0.006, "d": 0.022}, "isotropic_a_MHz": {"HSE06": 708, "DD-PBE0": 683, "r²SCAN": 682, "PBEsol": 615, "PBEsol on the mesh": 627}, "axial_b_MHz": {"HSE06": 10.7, "DD-PBE0": 9.38, "r²SCAN": 10.7, "PBEsol": 6.92, "PBEsol on the mesh": 6.17}, "principal_values_in_HSE06_MHz": [729, 700, 694], "axis_of_b_in_HSE06": "0.77 0.45 -0.45", "quadrupole_coupling_eQVzz/h_MHz": {"HSE06": 48.1, "DD-PBE0": 46.9, "r²SCAN": 46.4, "PBEsol": 43.4, "PBEsol on the mesh": 44.8}, "η_in_HSE06": 0.02}, {"nucleus": "¹³C", "count": 2, "role": "the one with the most spin in HSE06", "place_Å": "0.47 -1.65 -0.86", "neighbours": "3 Si at 1.86 to 1.88 Å and 1 S at 1.92 Å", "spin_on_each_atom": {"HSE06": 0.202, "DD-PBE0": 0.191, "r²SCAN": 0.196, "PBEsol": 0.163, "PBEsol on the mesh": 0.161}, "spin_in_its_sphere_in_HSE06": {"s": 0.019, "p": 0.099}, "isotropic_a_MHz": {"HSE06": 119, "DD-PBE0": 112, "r²SCAN": 126, "PBEsol": 95.6, "PBEsol on the mesh": 80.7}, "core's_part_of_a_in_HSE06_MHz": -18.2, "axial_b_MHz": {"HSE06": 17.3, "DD-PBE0": 16.5, "r²SCAN": 17.4, "PBEsol": 13.7, "PBEsol on the mesh": 14.0}, "principal_values_in_HSE06_MHz": [153, 101, 101], "axis_of_b_in_HSE06": "-0.06 0.93 0.36"}, {"nucleus": "¹³C", "count": 1, "caution": "Some of these results are doubtful; see the notes after them.", "place_Å": "0.46 0.26 1.79", "from_the_nearest_atom_with_the_most_spin_Å": 3.27, "neighbours": "1 S at 1.87 Å and 3 Si at 1.88 Å", "spin_on_each_atom": {"HSE06": 0.133, "DD-PBE0": 0.127, "r²SCAN": 0.13, "PBEsol": 0.108, "PBEsol on the mesh": 0.124}, "spin_in_its_sphere_in_HSE06": {"s": 0.01, "p": 0.069}, "isotropic_a_MHz": {"HSE06": 59.9, "DD-PBE0": 53.7, "r²SCAN": 64.8, "PBEsol": 38.5, "PBEsol on the mesh": 67.4}, "core's_part_of_a_in_HSE06_MHz": -13.7, "axial_b_MHz": {"HSE06": 12.6, "DD-PBE0": 12.1, "r²SCAN": 12.7, "PBEsol": 10.2, "PBEsol on the mesh": 11.2}, "principal_values_in_HSE06_MHz": [85.2, 47.3, 47.3], "axis_of_b_in_HSE06": "0.08 0.04 1.00", "notes_on_the_results": {"caution": ["Between the one k-point and the mesh, PBEsol differs by over a third in this shell's largest hyperfine coupling, so every method is rough there."]}}, {"nucleus": "¹³C", "count": 1, "place_Å": "0.48 0.27 -3.34", "from_the_nearest_atom_with_the_most_spin_Å": 3.14, "neighbours": "4 Si at 1.88 to 1.92 Å", "spin_on_each_atom": {"HSE06": 0.012, "DD-PBE0": 0.013, "r²SCAN": 0.013, "PBEsol": 0.013, "PBEsol on the mesh": 0.015}, "spin_in_its_sphere_in_HSE06": {"s": 0.006, "p": 0.004}, "isotropic_a_MHz": {"HSE06": 42.2, "DD-PBE0": 43.8, "r²SCAN": 44.9, "PBEsol": 47.6, "PBEsol on the mesh": 55.6}, "core's_part_of_a_in_HSE06_MHz": 0.39, "axial_b_MHz": {"HSE06": 0.89, "DD-PBE0": 0.9, "r²SCAN": 0.9, "PBEsol": 0.88, "PBEsol on the mesh": 0.85}, "principal_values_in_HSE06_MHz": [43.9, 41.3, 41.3], "axis_of_b_in_HSE06": "-0.41 -0.24 0.88"}, {"nucleus": "¹³C", "count": 2, "place_Å": "2.02 -4.17 -0.83", "from_the_nearest_atom_with_the_most_spin_Å": 2.96, "neighbours": "4 Si at 1.88 to 1.89 Å", "spin_on_each_atom": {"HSE06": 0.012, "DD-PBE0": 0.012, "r²SCAN": 0.011, "PBEsol": 0.012, "PBEsol on the mesh": 0.014}, "spin_in_its_sphere_in_HSE06": {"s": 0.003}, "isotropic_a_MHz": {"PBEsol": 20.3, "PBEsol on the mesh": 12.1}, "core's_part_of_a_in_HSE06_MHz": 0.58, "axial_b_MHz": {"HSE06": 0.31, "DD-PBE0": 0.3, "r²SCAN": 0.29, "PBEsol": 0.29, "PBEsol on the mesh": 1.04}, "principal_values_in_HSE06_MHz": [21.4, 20.5, 20.4], "axis_of_b_in_HSE06": "-0.15 0.95 0.27"}, {"nucleus": "²⁹Si", "count": 2, "caution": "Some of these results are doubtful; see the notes after them.", "place_Å": "0.47 -5.06 -0.21", "from_the_nearest_atom_with_the_most_spin_Å": 3.47, "neighbours": "4 C at 1.88 to 1.89 Å", "spin_on_each_atom": {"HSE06": 0.002, "DD-PBE0": 0.003, "r²SCAN": 0.002, "PBEsol": 0.003, "PBEsol on the mesh": 0.002}, "spin_in_its_sphere_in_HSE06": {"s": 0.002}, "isotropic_a_MHz": {"HSE06": -11.6, "DD-PBE0": -12.1, "r²SCAN": -11.9, "PBEsol": -13.9, "PBEsol on the mesh": -7.88}, "axial_b_MHz": {"HSE06": -0.2, "DD-PBE0": -0.19, "r²SCAN": -0.2, "PBEsol": -0.16, "PBEsol on the mesh": -0.21}, "principal_values_in_HSE06_MHz": [-12.0, -11.4, -11.3], "axis_of_b_in_HSE06": "-0.05 0.88 -0.47", "notes_on_the_results": {"caution": ["Between the one k-point and the mesh, PBEsol differs by over a third in this shell's largest hyperfine coupling, so every method is rough there."]}}, {"nucleus": "¹³C", "count": 2, "place_Å": "0.47 2.05 4.21", "from_the_nearest_atom_with_the_most_spin_Å": 5.39, "neighbours": "4 Si at 1.88 to 1.90 Å", "spin_on_each_atom": {"HSE06": 0.008, "DD-PBE0": 0.008, "r²SCAN": 0.008, "PBEsol": 0.008, "PBEsol on the mesh": 0.009}, "spin_in_its_sphere_in_HSE06": {"s": 0.001, "p": 0.003}, "isotropic_a_MHz": {"HSE06": 10.1, "DD-PBE0": 10.2, "r²SCAN": 10.8, "PBEsol": 10.7, "PBEsol on the mesh": 8.89}, "core's_part_of_a_in_HSE06_MHz": -0.42, "axial_b_MHz": {"HSE06": 0.72, "DD-PBE0": 0.72, "r²SCAN": 0.74, "PBEsol": 0.68, "PBEsol on the mesh": 0.72}, "principal_values_in_HSE06_MHz": [11.6, 9.45, 9.37], "axis_of_b_in_HSE06": "0.01 0.35 0.94"}, {"nucleus": "²⁹Si", "count": 2, "place_Å": "0.48 -1.51 -2.74", "from_the_nearest_atom_with_the_most_spin_Å": 1.88, "neighbours": "4 C at 1.88 to 1.89 Å", "spin_on_each_atom": {"HSE06": 0.017, "DD-PBE0": 0.017, "r²SCAN": 0.015, "PBEsol": 0.018, "PBEsol on the mesh": 0.021}, "spin_in_its_sphere_in_HSE06": {"s": -0.001, "d": 0.005}, "isotropic_a_MHz": {"HSE06": 9.91, "DD-PBE0": 8.51, "r²SCAN": 8.99, "PBEsol": 4.74, "PBEsol on the mesh": 5.65}, "axial_b_MHz": {"HSE06": -1.07, "DD-PBE0": -1.07, "r²SCAN": -1.14, "PBEsol": -1.02, "PBEsol on the mesh": -1.26}, "principal_values_in_HSE06_MHz": [11.4, 10.6, 7.77], "axis_of_b_in_HSE06": "0.05 0.94 -0.35"}], "agreement_between_methods": {"about": "Each is against HSE06. The overlap is 1 − Σ|s − s′|/Σ(|s| + |s′|) over all atoms, and is 1 where their spins are the same. The counts and the mean are over the shells above that have a principal value of 5 MHz or more in HSE06, and the mean is of the changes' sizes, in the principal value whose axis lies nearest to that of HSE06's largest.", "DD-PBE0": {"overlap_of_the_atoms'_spins": 0.97, "shells_with_the_same_sign_of_a": "8 of 8", "same_strongest_shell": true, "mean_change_in_the_largest_principal_value_percent": 5}, "r²SCAN": {"overlap_of_the_atoms'_spins": 0.97, "shells_with_the_same_sign_of_a": "8 of 8", "same_strongest_shell": true, "mean_change_in_the_largest_principal_value_percent": 5}, "PBEsol": {"overlap_of_the_atoms'_spins": 0.9, "shells_with_the_same_sign_of_a": "8 of 8", "same_strongest_shell": true, "mean_change_in_the_largest_principal_value_percent": 19}}, "host_crystal": {"space_group": "P6_3mc", "primitive_cell_Å": ["3.0779 0.0000 0.0000", "-1.5390 2.6655 0.0000", "0.0000 0.0000 10.0772"], "supercell_matrix": [[0, 4, 0], [2, -1, -1], [-5, -2, 0]], "nearest_image_Å": 12.3}, "run_times": ["a rough start in PBEsol or PBEsol+U, an HSE06 relaxation, and the couplings in HSE06 and then in the three other methods, and in PBEsol on a mesh, in VASP (160 atoms): 3,630 s on 16 vCPUs (Intel Xeon)."]}